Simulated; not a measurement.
{"title": "Later ligand exchange, on amorphous SiO₂ with 4.1 OH per nm²: first B(OEt)₃ binds at O–H and loses OEt as EtOH; and in this step the grafted group loses OEt as EtOH to another O–H", "sort": "later ligand exchange", "process": "Steps of this sort occur in a precursor's half-cycle of atomic layer deposition. These molecules and this surface are one of many combinations that were calculated for comparison, and need not be a working process.", "equation": "O–H* + O–B(OEt)₂* → (O)₂B(OEt)* + EtOH", "notation": "A star marks what is bound to the surface. The atoms before a grafted atom count the surface's hydrogens that its ligands have taken, and it may be bonded to more. OEt is ethoxo.", "surface": "amorphous SiO₂ with 4.1 OH per nm², carrying the product of O–H* + B(OEt)₃ → O–B(OEt)₂* + EtOH. Its B atom is bonded to one O of the face's own", "molecules": ["B(OEt)₃, triethoxyborane (TEB)", "EtOH, ethanol"], "series": [{"series": "on amorphous SiO₂ with 4.1 OH per nm²: first M(OEt)₃ binds at O–H and loses OEt as EtOH; and in this step the grafted group loses OEt as EtOH to another O–H", "what_changes": "the central atom M", "here": "B"}, {"series": "on amorphous SiO₂ with 4.1 OH per nm²: first BL₃ binds at O–H and loses L as HL; and in this step the grafted group loses L as HL to another O–H", "what_changes": "the ligand L", "here": "OEt"}], "method": {"slab": "The slab was cut from a glass that the learned potential PET-MAD-S 1.6 quenched from the melt, and that r²SCAN+rVV10 relaxed to zero stress. Its lower part is held, and the cut bonds there are capped with H or OH. That potential chose which silanols to condense, and annealed the top, and r²SCAN+rVV10 then chose among several forms. This is one patch of 1.5 nm² of one glass, whose sites differ from each other and from other patches'. It has strained small rings, and hollows about 5 Å deep. The first exchange was kept to silanols with another Si's within 3.2 Å, so that a second is in reach. For this record DFT relaxed all but the 34 held atoms of the slab's 117 (BSi₂₉C₄H₂₁O₆₂), in a periodic cell of 12.05 by 12.04 Å at 91° (1.45 nm²) that is 27.5 Å high. Any DFT that went into making the slab beforehand, as for its lattice constants, was done in our DFT code, another plane-wave PAW code.", "dft": "Plane-wave PAW DFT in VASP 6.6.1, with a cutoff of 500 eV, the Γ point alone, Gaussian smearing of 0.01 eV and a dipole correction. Each gas is one molecule in a box, at the same cutoff. The PAW datasets are VASP's B_GW, C_GW_new, H_GW, O_GW_new and Si, whose projectors are applied in real space on slabs. Structures were converged on r²SCAN+rVV10's own forces, to 0.03 eV/Å unless a doubt says otherwise, by our optimiser, in which a learned potential only chooses the next point. Each energy is then a single point from a fresh start, with its total moment held at a whole number. Where a closed shell on a slab had orbitals that polarise easily, or a narrow gap, a start with opposed moments was tried too, and a triplet if that won, if the gap was narrow or, in r²SCAN+rVV10, if one atom had filled and empty levels close together. A molecule with a small gap was tried at other total moments. Other methods began from r²SCAN+rVV10's moments, and on a slab kept an open shell's total. The lowest state is given, and that search can miss a lower one. The values in HSE06-D3(BJ), rev-vdW-DF2 and RPBE are such single points on r²SCAN+rVV10's structures, and not those methods' own minima or saddles. RPBE has no dispersion term, so can put a state that dispersion binds, as it does a large adsorbed molecule, far too high. Short launches in RPBE start each run, seed its spins, and print the charges of r²SCAN+rVV10's orbitals, which they then hold still. Their energies and forces, of which VASP can warn, aren't used.", "search": "Paths were searched with the potential PET-MAD (PET-MAD-S 1.6, learned from r²SCAN without spin), with D3(BJ) added. From 10 choices of reacting atoms it relaxed 224 poses with the bonds half made, tried to climb from 32 of them to saddles, and drove the bonds from 20 other starts, and found 51 paths, repeats included. The choices were of these sorts: at an OH bonded to one Si, with that group's own hydrogen; at an OH bonded to one Si, with the proton of a neighbour, an OH bonded to one Si. A second learned potential made 192 further searches for saddles. 6 of the lowest paths were then tried in DFT. The record gives one that runs downhill from the gas if there is one, and otherwise the lowest, preferring those without side reactions. Each saddle has a negative curvature in DFT, and was followed down on both sides. A lower path, or another reaction altogether, may exist.", "clusters": "A value “on a cluster” is the slab's in HSE06-D3(BJ), plus the named method's less HSE06-D3(BJ)'s on C2H15BO5Si2, which is cut from each structure around the reacting atoms, with H on its 8 cut bonds. A gas is its own cluster. Those runs are PySCF's, all-electron and scalar-relativistic (X2C), with density fitting and no counterpoise correction. The functionals are in x2c-TZVPPall with added diffuse functions, and the VV10 and rVV10 terms are evaluated on densities that were converged without them. CCSD(T) is on restricted Hartree–Fock orbitals in x2c-TZVPPall, with a frozen core, and without the empty natural orbitals that MP2 and HSE06 hardly fill. MP2 adds those orbitals and the step to x2c-QZVPPall with diffuse functions, without extrapolating. Whatever the cluster leaves out, such as most of a molecule's binding by dispersion, stays the hybrid's. As a test of the cut, the change from r²SCAN+rVV10 to HSE06-D3(BJ) in the barrier differs by 0.05 eV between cluster and slab, or 5% of that value. In six other cases, ωB97M-V's values on a cluster lay a mean 0.07 eV (6%) from its values on the whole slab in our DFT code, mostly binding more, and 0.19 eV (25%) for one adsorption.", "zero_point_terms": "They are harmonic, from the vibrations of 17 atoms at and around the reacting bonds, with all the others held. Each is for r²SCAN+rVV10's own states, and needn't suit a method whose value is between others. DFT's are from central differences of 0.03 Å, which soften the turning of an X–H, so that a free H₂'s or HF's reads up to about 200i cm⁻¹. "}, "known_errors": ["This sort of step missed our check against measurements. Against 4 measured apparent activation energies, of silanes with silica's OH and of water with Al–CH₃, with zero-point terms added, r²SCAN+rVV10 was off by 0.27 eV on average (31% of their mean size), and too low in 2. On the same structures the error was 0.26 eV (30%) in HSE06-D3(BJ), 0.28 eV (33%) in rev-vdW-DF2, 0.48 eV (56%) in RPBE. Of 5 differences over 0.3 eV between those cases, r²SCAN+rVV10 had the right sign in 3, and was off by 0.45 eV (55%) on average. One reference was measured in supercritical CO₂, and one is our slope through two measured rates. No barrier of a metal precursor, or on a nitride, was checked. As a rough test of energies, one molecule's ligand exchanges in r²SCAN+rVV10 released this share of a whole cycle's measured heat, which includes the film's condensation: 72% for Al₂O₃. These checks, and any counts of repeated searches, are from calculations in our DFT code, another code. On our DFT code's structures for 81 cases, VASP's barriers and energies differed from that code's by a mean 0.016 eV in r²SCAN+rVV10 (1.4% of their mean size), by 0.009 eV or less in HSE06-D3(BJ) and RPBE (under 1%), and by 0.031 eV in rev-vdW-DF2 (3%). In the 38 quickest of 64 cases that were repeated whole, r²SCAN+rVV10's values differed by a median 0.013 eV (1%). But three of those searches ended with another path or site, and had values up to fourfold, or 1.5 eV, apart.", "In 97 random steps of this kind, searched with one potential, a second search with twice the tries found a path more than 0.1 eV lower, or one with no barrier, in 16, where barriers averaged 0.9 eV. Three slower ones hadn't ended, and neither search can find a mechanism that wasn't among its routes.", "In our DFT code, a finer k-mesh moved barriers and reaction energies by under 0.01 eV on average (under 1%), and by 0.17 eV at most.", "Energies are electronic ones, extrapolated to no smearing, with no zero-point, thermal or entropy terms and no spin–orbit coupling. They hold for this slab and coverage, and the slab's size wasn't varied for this case."], "reacting_bonds": {"site_and_mechanism": "at an OH bonded to one Si, with the proton of a neighbour, an OH bonded to one Si", "bonds_to_form": ["H99–O112", "B101–O96"], "bonds_to_break": ["O98–H99"], "pairs_that_the_search_drew_together": ["H97–O98"], "bonds_free_to_break_or_stay": ["B101–O112", "O96–H97"]}, "outcome": "One saddle was found on the path. The path's largest rise is from the surface before the step to the products apart.", "values": [{"quantity": "barrier", "definition": "The energy of the saddle less that of the surface before the step. The path itself starts 0.35 eV above the latter, and no barrier between those two was calculated.", "eV": {"r²SCAN+rVV10": 0.94, "CCSD(T) on a cluster": 1.1, "HSE06-D3(BJ)": 1.04, "rev-vdW-DF2": 0.91, "RPBE": 0.96, "ωB97M-V on a cluster": 1.1}, "agreement": "The slab's 3 methods with dispersion span 0.13 eV, or 14% of r²SCAN+rVV10's value.", "zero_point_term_to_add_eV": {"r²SCAN+rVV10": -0.14}}, {"quantity": "reverse barrier", "definition": "The energy of the saddle less that of the path's end.", "eV": {"r²SCAN+rVV10": 0.31, "CCSD(T) on a cluster": 0.47, "HSE06-D3(BJ)": 0.34, "rev-vdW-DF2": 0.25, "RPBE": 0.29, "ωB97M-V on a cluster": 0.46}, "agreement": "The slab's 3 methods with dispersion span 0.09 eV, or 29% of r²SCAN+rVV10's value.", "zero_point_term_to_add_eV": {"r²SCAN+rVV10": -0.17}}, {"quantity": "largest rise", "definition": "Each method's own largest rise from one state to a later one, between the reactants and the products, among the states that it calculated. In r²SCAN+rVV10 it's from the surface before the step to the products apart.", "eV": {"r²SCAN+rVV10": 1.04, "CCSD(T) on a cluster": 1.1, "HSE06-D3(BJ)": 1.04, "rev-vdW-DF2": 1.03, "RPBE": 0.96, "ωB97M-V on a cluster": 1.1}, "agreement": "The slab's 3 methods with dispersion span 0.01 eV, or 1% of r²SCAN+rVV10's value.", "zero_point_term_to_add_eV": {"r²SCAN+rVV10": -0.05}}, {"quantity": "reaction energy", "definition": "The energy of the products apart less that of the surface before the step. It's negative where the step releases energy. The surface after was relaxed from this path's end, and may not be in its lowest form.", "eV": {"r²SCAN+rVV10": 1.04, "CCSD(T) on a cluster": 0.99, "HSE06-D3(BJ)": 1.01, "rev-vdW-DF2": 1.03, "RPBE": 0.25, "ωB97M-V on a cluster": 1.0}, "agreement": "The slab's 3 methods with dispersion agree on the sign, and span 0.03 eV, or 3% of r²SCAN+rVV10's value. RPBE, without dispersion, has the same sign as r²SCAN+rVV10.", "zero_point_term_to_add_eV": {"r²SCAN+rVV10": -0.05}}, {"quantity": "reaction energy before anything leaves", "definition": "The energy of the path's end less that of the surface before the step.", "eV": {"r²SCAN+rVV10": 0.63, "CCSD(T) on a cluster": 0.63, "HSE06-D3(BJ)": 0.7, "rev-vdW-DF2": 0.66, "RPBE": 0.67, "ωB97M-V on a cluster": 0.64}, "agreement": "The slab's 3 methods with dispersion agree on the sign, and span 0.07 eV, or 11% of r²SCAN+rVV10's value. RPBE, without dispersion, has the same sign as r²SCAN+rVV10.", "zero_point_term_to_add_eV": {"r²SCAN+rVV10": 0.03}}, {"quantity": "desorption energy of what leaves", "definition": "The energy of the products apart less that of the path's end. It includes the surface's relaxation afterwards, and no barrier to it was searched for.", "eV": {"r²SCAN+rVV10": 0.42, "CCSD(T) on a cluster": 0.36, "HSE06-D3(BJ)": 0.32, "rev-vdW-DF2": 0.36, "RPBE": -0.43, "ωB97M-V on a cluster": 0.36}, "agreement": "The slab's 3 methods with dispersion agree on the sign, and span 0.10 eV, or 24% of r²SCAN+rVV10's value. RPBE, without dispersion, has the opposite sign to r²SCAN+rVV10.", "zero_point_term_to_add_eV": {"r²SCAN+rVV10": -0.08}}], "rate_constants": {"about": "log₁₀ of rates in s⁻¹ over one saddle at one site, by harmonic transition-state theory. Each takes its method's energies, and r²SCAN+rVV10's quantum vibrations of the atoms that the zero-point terms cover, with those under 50 cm⁻¹ raised to that. The spread is that of the methods with dispersion. It isn't the whole error, since tunnelling, other paths, anharmonic motion and the other atoms' entropy are left out. None is given where a barrier is too low for the theory, or from a molecule that the method binds by under 3kT. They haven't been checked against measurements, and aren't rates of growth or etching.", "tables": [{"of": "From the surface before the step over the saddle. The products lie above this saddle, so the whole step can be far slower.", "rates": [{"celsius": 100, "log10_per_second": {"r²SCAN+rVV10": 0.8, "CCSD(T) on a cluster": -1.5, "HSE06-D3(BJ)": -0.7, "rev-vdW-DF2": 1.1, "RPBE": 0.4, "ωB97M-V on a cluster": -1.4}, "spread_in_decades": 2.6}, {"celsius": 200, "log10_per_second": {"r²SCAN+rVV10": 3.0, "CCSD(T) on a cluster": 1.2, "HSE06-D3(BJ)": 1.8, "rev-vdW-DF2": 3.2, "RPBE": 2.7, "ωB97M-V on a cluster": 1.2}, "spread_in_decades": 2.0}, {"celsius": 300, "log10_per_second": {"r²SCAN+rVV10": 4.4, "CCSD(T) on a cluster": 2.9, "HSE06-D3(BJ)": 3.4, "rev-vdW-DF2": 4.6, "RPBE": 4.1, "ωB97M-V on a cluster": 2.9}, "spread_in_decades": 1.7}, {"celsius": 400, "log10_per_second": {"r²SCAN+rVV10": 5.4, "CCSD(T) on a cluster": 4.1, "HSE06-D3(BJ)": 4.6, "rev-vdW-DF2": 5.5, "RPBE": 5.2, "ωB97M-V on a cluster": 4.2}, "spread_in_decades": 1.4}]}, {"of": "Backwards from the path's end over the saddle. The molecule can desorb instead, so this doesn't rank gases by how readily they react.", "rates": [{"celsius": 100, "log10_per_second": {"r²SCAN+rVV10": 10.5, "CCSD(T) on a cluster": 8.3, "HSE06-D3(BJ)": 10.0, "rev-vdW-DF2": 11.2, "RPBE": null, "ωB97M-V on a cluster": 8.4}, "spread_in_decades": 2.9}, {"celsius": 200, "log10_per_second": {"r²SCAN+rVV10": 10.9, "CCSD(T) on a cluster": 9.1, "HSE06-D3(BJ)": 10.5, "rev-vdW-DF2": 11.5, "RPBE": null, "ωB97M-V on a cluster": 9.2}, "spread_in_decades": 2.4}, {"celsius": 300, "log10_per_second": {"r²SCAN+rVV10": 11.2, "CCSD(T) on a cluster": 9.7, "HSE06-D3(BJ)": 10.8, "rev-vdW-DF2": 11.6, "RPBE": null, "ωB97M-V on a cluster": 9.8}, "spread_in_decades": 1.9}, {"celsius": 400, "log10_per_second": {"r²SCAN+rVV10": 11.3, "CCSD(T) on a cluster": 10.1, "HSE06-D3(BJ)": 11.1, "rev-vdW-DF2": 11.8, "RPBE": null, "ωB97M-V on a cluster": 10.2}, "spread_in_decades": 1.7}]}]}, "notes": ["A separate search over sites and conformers found no product of this equation alone that lies more than 0.05 eV below this path's.", "HSE06-D3(BJ)'s exact exchange is on VASP's coarser grid (PRECFOCK = Fast). "], "states": {"about": "All of these are r²SCAN+rVV10's, unless a key names another method. An atom's number is its place in the cell, and a bonded neighbour is any atom within about 1.3 times the sum of the covalent radii, which at a saddle can be a mere contact. Energies count from the surface before the step, with any arriving gas far away. An imaginary wavenumber is from DFT's curvature along a direction that the optimiser's model gave, so its size is roughly a lower limit. Stiff vibrations are the harmonic ones above 1300 cm⁻¹, of the atoms around the reacting bonds alone. A slab's gap and edges are those of the whole thin slab at its k-points, surface states and underside included, so they aren't the material's own. Where a molecule has no bound empty level, its LUMO is a state of its box. The dipole is the whole cell's, and is positive where its positive end is on top. Bader's charges are from VASP's smooth valence density, in basins that critic2 found, and in tests lay up to 0.23 e from those of our DFT code (about 6% of Si's, and 10% of H's). ", "in_order": [{"state": "the surface before the step", "is": "a minimum", "energy_eV": 0.0, "lengths_Å": {"H99–O112": 5.81, "B101–O96": 3.84, "O98–H99": 0.98, "H97–O98": 2.94, "B101–O112": 1.35, "O96–H97": 0.97}, "bonded_neighbours_Å": {"O96": "H97 0.97, Si72 1.63", "H97": "O96 0.97", "O98": "H99 0.98, Si74 1.60", "H99": "O98 0.98", "B101": "O112 1.35, O104 1.37, O100 1.38", "O112": "B101 1.35, C111 1.45"}, "bader_charges_e": {"O96": -1.49, "H97": 0.69, "O98": -1.51, "H99": 0.71, "B101": 2.38, "O112": -1.39}, "gap_eV": {"r²SCAN+rVV10": 5.96, "HSE06-D3(BJ)": 6.99}, "band_edges_from_the_vacuum_eV": {"r²SCAN+rVV10": {"highest_filled": -7.58, "lowest_empty": -1.62}, "HSE06-D3(BJ)": {"highest_filled": -8.41, "lowest_empty": -1.41}}, "dipole_e_Å": -0.27}, {"state": "the path's start", "is": "a minimum", "energy_eV": 0.35, "lengths_Å": {"H99–O112": 2.09, "B101–O96": 2.7, "O98–H99": 0.97, "H97–O98": 1.87, "B101–O112": 1.39, "O96–H97": 0.97}}, {"state": "the saddle", "is": "a saddle", "energy_eV": 0.94, "lengths_Å": {"H99–O112": 1.18, "B101–O96": 1.64, "O98–H99": 1.23, "H97–O98": 1.27, "B101–O112": 1.52, "O96–H97": 1.15}, "angles_deg": {"O98–H99–O112": 163, "B101–O112–H99": 108, "O112–B101–O96": 100, "H97–O96–B101": 108}, "imaginary_wavenumber_per_cm": 918, "bonded_neighbours_Å": {"O96": "H97 1.15, B101 1.64, Si72 1.64", "H97": "O96 1.15", "O98": "H99 1.23, Si74 1.61", "H99": "O112 1.18, O98 1.23", "B101": "O104 1.39, O100 1.42, O112 1.52, O96 1.64", "O112": "H99 1.18, C111 1.46, B101 1.52"}, "bader_charges_e": {"O96": -1.54, "H97": 0.67, "O98": -1.46, "H99": 0.66, "B101": 2.41, "O112": -1.31}, "gap_eV": {"r²SCAN+rVV10": 5.18, "HSE06-D3(BJ)": 6.24}, "dipole_e_Å": -0.19}, {"state": "the path's end", "is": "a minimum", "energy_eV": 0.63, "lengths_Å": {"H99–O112": 1.0, "B101–O96": 1.49, "O98–H99": 1.63, "H97–O98": 0.99, "B101–O112": 1.61, "O96–H97": 1.72}, "bonded_neighbours_Å": {"O96": "B101 1.49, Si72 1.62", "H97": "O98 0.99", "O98": "H97 0.99, Si74 1.62", "H99": "O112 1.00", "B101": "O104 1.41, O100 1.44, O96 1.49, O112 1.61", "O112": "H99 1.00, C111 1.47, B101 1.61"}, "bader_charges_e": {"O96": -1.6, "H97": 0.71, "O98": -1.49, "H99": 0.69, "B101": 2.42, "O112": -1.3}, "gap_eV": {"r²SCAN+rVV10": 4.84, "HSE06-D3(BJ)": 5.91}, "dipole_e_Å": -0.21}, {"state": "the surface after the step", "is": "a minimum", "lengths_Å": {"B101–O96": 1.39, "H97–O98": 0.97, "O96–H97": 1.89}, "stiff_vibrations_per_cm": [1306, 1409, 3691], "bonded_neighbours_Å": {"O96": "B101 1.39, Si72 1.64", "H97": "O98 0.97", "O98": "H97 0.97, Si74 1.60", "B101": "O104 1.35, O100 1.37, O96 1.39"}, "bader_charges_e": {"O96": -1.61, "H97": 0.7, "O98": -1.49, "B101": 2.39}, "gap_eV": {"r²SCAN+rVV10": 6.28, "HSE06-D3(BJ)": 7.31}, "band_edges_from_the_vacuum_eV": {"r²SCAN+rVV10": {"highest_filled": -7.94, "lowest_empty": -1.66}, "HSE06-D3(BJ)": {"highest_filled": -8.78, "lowest_empty": -1.47}}, "dipole_e_Å": -0.3}, {"state": "the leaving gas", "is": "a molecule of C₂H₆O", "lengths_Å": {"H99–O112": 0.96}, "bonded_neighbours_Å": {"H99": "O112 0.96", "O112": "H99 0.96, C111 1.43"}, "bader_charges_e": {"H99": 0.61, "O112": -1.18}, "homo_lumo_gap_eV": {"r²SCAN+rVV10": 6.29, "HSE06-D3(BJ)": 6.94}}]}, "structures": {"about": "Positions in Å of the reacting groups and the atoms that hold them, with the vacuum along +z. The slab is periodic in its plane, so two bonded atoms may be printed a cell apart. The minima and saddles are r²SCAN+rVV10's.", "the path's start": "Si72 8.22 6.50 14.73; Si74 7.47 1.81 14.84; O96 8.30 5.20 15.68; H97 7.59 4.55 15.73; O98 7.54 2.73 16.17; H99 8.45 2.95 16.45; O100 11.24 5.23 15.81; B101 10.65 4.69 16.92; O104 10.34 5.37 18.05; C110 11.42 2.44 18.99; C111 10.15 2.67 18.20; O112 10.44 3.31 16.93; H113 12.13 1.82 18.42; H114 11.19 1.92 19.92; H115 11.90 3.39 19.24; H116 9.44 3.28 18.76; H117 9.68 1.72 17.94", "the saddle": "Si72 8.30 6.47 14.69; Si74 7.47 1.89 14.82; O96 8.58 5.11 15.58; H97 7.93 4.16 15.68; O98 7.66 2.97 16.00; H99 8.79 3.05 16.49; O100 11.02 5.37 15.87; B101 9.86 4.96 16.59; O104 9.58 5.56 17.82; C110 11.66 3.19 18.42; C111 10.20 2.95 18.13; O112 9.85 3.45 16.80; H113 12.31 2.71 17.69; H114 11.90 2.78 19.41; H115 11.88 4.26 18.43; H116 9.56 3.44 18.86; H117 9.97 1.88 18.09", "the path's end": "Si72 8.32 6.45 14.69; Si74 7.43 1.85 14.82; O96 8.63 5.13 15.58; H97 7.55 3.81 15.86; O98 7.47 2.86 16.10; H99 9.00 3.05 16.62; O100 11.01 5.44 15.90; B101 9.78 5.04 16.52; O104 9.52 5.53 17.81; C110 11.87 3.36 18.20; C111 10.43 2.98 18.06; O112 9.91 3.45 16.76; H113 12.49 2.94 17.40; H114 12.25 2.98 19.15; H115 11.99 4.45 18.19; H116 9.81 3.44 18.84; H117 10.28 1.90 18.05"}, "run_times": ["search for the lowest product with the learned potential PET-MAD and D3(BJ), 2 runs (117 to 126 atoms): 780 to 900 s each on 16 vCPUs (AMD EPYC).", "first guesses at the step's saddles with the learned potential PET-MAD and D3(BJ), 2 runs (117 to 126 atoms): 627 to 984 s each on 16 vCPUs (AMD EPYC).", "relaxations with a learned potential, and not DFT, 2 runs (108 to 117 atoms): 8 to 65 s each on one shared H100.", "checks of the proposed structures with the learned potential PET-MAD and D3(BJ), 3 runs (117 to 126 atoms): 55 to 184 s each on 8 vCPUs (AMD EPYC, Intel Xeon).", "search for the step's paths with the learned potential PET-MAD and D3(BJ) (117 atoms): 2,611 s on 16 vCPUs (AMD EPYC).", "searches for saddles and their ends with a learned potential, and not DFT, 3 runs (117 atoms): 18 to 98 s each on one shared H100.", "single points of a molecule or a capped cluster in HSE06-D3(BJ), ωB97M-V, r²SCAN+rVV10, in a triple-zeta basis, in PySCF, 5 runs (9 to 25 atoms): 29 to 240 s each on 8 vCPUs (Intel Xeon).", "CCSD(T) of a molecule or a capped cluster in a triple-zeta basis, with MP2 in a quadruple-zeta one, in PySCF, 4 runs (16 to 25 atoms): 139 to 1,523 s each on 16 vCPUs (AMD EPYC).", "CCSD(T) of a molecule or a capped cluster in a triple-zeta basis, with MP2 in a quadruple-zeta one, in PySCF (9 atoms): 27 s on 8 vCPUs (Intel Xeon)."]}